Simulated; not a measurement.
{"formula": "ScCoB4", "space_group": "Pbam", "property": "electron–phonon coupling and superconductivity", "method": {"name": "Harmonic phonons and their coupling to the electrons by linear response in PBEsol, without spin–orbit coupling, and then the isotropic Eliashberg equations, with an assumed μ* of 0.13, the conventional value (arXiv:cond-mat/9604124), which we take at the phonons' root mean square energy", "program": "dft", "known_error": "In our tests on 33 superconductors, which were without spin–orbit coupling, it missed the measured transition temperatures by a factor of about two on average, and 19 values of λ that are inferred from experiment by a factor of 1.4."}, "notes": ["The mesh of phonons stands for a supercell 11 Å wide. The electrons' smearing of 0.4 eV, with which the phonons were calculated, can hide a weak charge-density wave. For the sums over the Fermi surface, the phonons and their coupling were interpolated onto a much denser mesh.", "A transition temperature of zero means that none was found down to 0.1 K.", "Our own script gets the gap at 0 K, which is Δ and not 2Δ, from the isotropic transition by Mitrović's fit, the coherence length from that gap, and the penetration depth from λ and the plasma energy, as means over directions for a crystal without defects.", "It's in PBEsol since the DFT code's linear response in r²SCAN, as we've set it up, could have outlasted the time that we give a run."], "caution": "Some of these results are doubtful; see the notes after them.", "values": {"electron_phonon_coupling_lambda": 0.35, "lambda_by_the_element_that_moves": {"Sc": 0.07, "Co": 0.08, "B": 0.2}, "three_lowest_branches_share_of_lambda_percent": 4, "most_strongly_coupled_share_of_the_zone_that_gives_half_of_lambda_percent": 47, "superconducting_temperature_K": 0.27, "superconducting_temperature_at_other_mu_star_K": {"0.10": 0.87, "0.16": 0}, "superconducting_temperature_anisotropic_K": 0.47, "superconducting_temperature_by_mcmillans_formula_K": 0.31, "superconducting_temperature_by_allen_and_dynes_formula_K": 0.31, "superconducting_gap_meV": 0.041, "london_penetration_depth_nm": 79, "coherence_length_nm": 1100, "sommerfeld_coefficient_with_phonon_enhancement_mJ_per_K2_per_mol_of_formula_units": 6.2, "states_of_both_spins_at_fermi_level_per_eV_per_atom": 0.32, "plasma_energy_eV": 2.9, "root_mean_square_fermi_speed_1e6_m_per_s": 0.29, "coupling_weighted_logarithmic_mean_phonon_energy_meV": 47, "coupling_weighted_root_mean_square_phonon_energy_meV": 59, "lambda_times_mean_square_phonon_energy_meV2": 1200, "phonon_energy_below_which_half_of_lambda_lies_meV": 50, "highest_phonon_energy_meV": 130}, "structure": {"cell": {"a": 5.757, "b": 11.142, "c": 3.204}, "sites": [["Sc", "4g", 0.13, 0.1497, 0], ["Co", "4g", 0.1363, 0.41, 0], ["B", "4h", 0.0215, 0.6936, 0.5], ["B", "4h", 0.1133, 0.5477, 0.5], ["B", "4h", 0.1353, 0.9684, 0.5], ["B", "4h", 0.2115, 0.814, 0.5]], "relaxed_in": "r²SCAN", "starting_structure": "a calculated one from the Materials Project"}, "ground_state": {"method": "r²SCAN", "program": "dft", "energy_above_hull_meV_per_atom": 0, "magnetic_order": "none"}, "notes_on_the_results": {"notes": ["The values aren't for the structure given, but for the one to which it relaxes again in PBEsol, where its volume is 1.6% smaller.", "The anisotropic transition temperature is from equations that let the gap vary over the Fermi surface, and follow the density of states away from the Fermi level. At a quarter of that temperature, the middle 90% of the states at the Fermi level have gaps of 0.033 to 0.097 meV, a spread of 102% of their mean. With a transition under 1 K, that spread is unsure, and isn't among the values.", "With an eighth of the points on the mesh for the Fermi surface, λ comes out within 1%, and the transition within 0.1 K. The full mesh's density of states is within 3% of the converged one. The phonons' own mesh wasn't refined. At q = (0, 0, 0.5), q = (0, 0.5, 0), q = (0, 0.5, 0.5), q = (0.5, 0, 0), q = (0.5, 0.5, 0) and q = (0.5, 0.5, 0.5) in the reciprocal axes of the cell that is given, where a distortion would double the primitive cell, the phonons are merely interpolated, so an instability there could be missed."]}, "run_times": {"this_property": ["PBEsol single point (24 atoms, 40 k-points): 10 s on 4 vCPUs (AMD EPYC).", "PBEsol single point (24 atoms, 462 k-points): 11 s on 16 vCPUs (AMD EPYC).", "PBEsol relaxation (24 atoms, 180 k-points, 6 steps): 13 s on 16 vCPUs (AMD EPYC).", "PBEsol DFPT electron–phonon coupling with its ground state, Boltzmann resistivity and Eliashberg equations (24 atoms, 162 k-points, 6-point q-mesh, 3,072-point fine k- and q-mesh): 3.5 h on 60 vCPUs (Intel Xeon).", "Together these used 211 vCPU-hours."]}}